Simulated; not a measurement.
{"formula": "Mg2Ir5BeB2", "space_group": "P4/mbm", "property": "relaxed structure and formation energy", "method": {"name": "r²SCAN", "program": "our DFT code", "known_error": "On alloys and other crystals with few anions or none in our tests, it missed measured formation enthalpies by 0.05 eV per atom and volumes by 1.5% on average. Its competing phases and elements may have used one too. Put on one zero, their energies agreed within 0.13 meV per atom in nine of ten, but about one magnetic run in fifty ended in another state."}, "notes": ["A learned potential took the relaxation's first steps, and DFT finished it. No distortion of lower symmetry was looked for, except any that an order of spins or orbitals brings, so the crystal may be unstable against one.", "The values with spin–orbit coupling rest on a further run, with no atom moved. All the others leave it out. In our tests on six compounds, our DFT code and VASP differed by 0.01 eV per atom on average in the coupling's effect on the formation energy.", "The hull is built from a list of measured and predicted phases of these elements, in the same method. Most of those were relaxed by a learned potential and then loosely by DFT, which in a few left the potential's cell as it was.", "In our tests the cohesive energies of 22 transition metals missed by 0.4 eV per atom on average, and a compound carries its elements' errors in proportion.", "The states at the Fermi level are averaged over about 0.1 eV.", "A label such as Ir1 counts that element's sites, in the structure's order.", "Our list of phases has no other structure of this formula, so none was compared."], "values": {"formation_energy_eV_per_atom": -0.558, "energy_above_hull_meV_per_atom": 0, "cohesive_energy_eV_per_atom": 6.08, "band_gap_eV": 0.0, "states_at_fermi_level_per_eV_per_atom": 0.35, "unenhanced_sommerfeld_coefficient_mJ_per_K2_per_mol_of_atoms": 0.83, "density_g_per_cm3": 14.15, "volume_Å3_per_atom": 12.21, "magnetic_order": "none", "formation_energy_with_spin_orbit_eV_per_atom": -0.538, "band_gap_with_spin_orbit_eV": 0.0, "states_at_fermi_level_with_spin_orbit_per_eV_per_atom": 0.39, "dimensions_of_bonding": 3, "is_polar": false, "nearest_neighbours_Å": {"Ir–B": 2.16, "Ir–Be": 2.47, "Mg–B": 2.53}, "neighbours": {"Mg": "3 B (1 at 2.53 and 2 at 2.85 Å), 10 Ir (2 at 2.70, 4 at 2.76 and 4 at 2.89 Å) and 2 Mg at 2.88 Å", "Ir1": "4 B at 2.22 Å, 4 Mg at 2.70 Å and 6 Ir (4 at 2.78 and 2 at 2.88 Å)", "Ir2": "2 B at 2.16 Å (84° apart), 2 Be at 2.47 Å, 4 Mg (2 at 2.76 and 2 at 2.89 Å) and 6 Ir at 2.78 to 2.91 Å", "Be": "8 Ir at 2.47 Å [cube]", "B": "6 Ir (4 at 2.16 and 2 at 2.22 Å) and 3 Mg (1 at 2.53 and 2 at 2.85 Å)"}, "shortest_distances_of_other_pairs_Å": {"Be–Be": 2.88, "Mg–Be": 3.4}, "lowest_mixture_of_other_formulas": [{"formula": "Mg6Ir11B6", "space_group": "Pmmm", "share_of_atoms": 0.746, "formation_energy_eV_per_atom": -0.522, "structure_is_by_analogy": true}, {"formula": "IrBe", "space_group": "Pm-3m", "share_of_atoms": 0.189, "formation_energy_eV_per_atom": -0.582, "structure_is_by_analogy": true}, {"formula": "MgIr7", "space_group": "Fm-3m", "share_of_atoms": 0.043, "formation_energy_eV_per_atom": -0.155, "structure_is_from": "Alexandria"}, {"formula": "Ir2BeB", "space_group": "Cmcm", "share_of_atoms": 0.022, "formation_energy_eV_per_atom": -0.498, "structure_is_by_analogy": true}], "energy_above_that_mixture_meV_per_atom": -40}, "structure": {"cell": {"a": 9.21, "c": 2.879}, "sites": [["Mg", "4g", 0.1758, 0.6758, 0], ["Ir", "2c", 0, 0.5, 0.5], ["Ir", "8j", 0.0699, 0.2064, 0.5], ["Be", "2a", 0, 0, 0], ["B", "4g", 0.37, 0.87, 0]], "relaxed_in": "r²SCAN", "before_relaxation": {"source": "a calculated one from the Materials Project", "space_group": "P4/mbm", "cell": {"a": 9.287, "c": 2.899}, "sites": [["Mg", "4g", 0.1766, 0.6766, 0], ["Ir", "2c", 0, 0.5, 0.5], ["Ir", "8j", 0.0682, 0.2069, 0.5], ["Be", "2a", 0, 0, 0], ["B", "4g", 0.3698, 0.8698, 0]]}}, "notes_on_the_results": {"notes": ["The formation energy is relative to hcp Mg, fcc Ir, hcp Be and α-rhombohedral B.", "The relaxed crystal is itself among the listed phases, one from the Materials Project, and the Materials Project or the COD lists a sample in its space group.", "No lower state came from starting with parallel spins."]}, "run_times": {"relaxation_and_ground_state": ["Our DFT code, r²SCAN single point, 4 runs (20 atoms): from 14 s (126 k-points, light settings) to 27 s (126 k-points, spin-polarised, light settings) on 4 vCPUs (AMD EPYC), summing to 90 s.", "Our DFT code, r²SCAN single point (20 atoms, 352 k-points): 11 s on 16 vCPUs (AMD EPYC).", "Our DFT code, r²SCAN relaxation, 2 runs (20 atoms): 13 s (144 k-points, 5 steps) and 21 s (352 k-points, 4 steps) on 16 vCPUs (AMD EPYC).", "Our DFT code, r²SCAN single point with band energies (20 atoms, 180 k-points, bands at 120 k-points): 16 s on 16 vCPUs (AMD EPYC).", "Our DFT code, r²SCAN single point with density of states (20 atoms, 108 k-points, 864-point k-mesh for the density of states): 11 s on 16 vCPUs (AMD EPYC).", "Our DFT code, r²SCAN+SOC single point with density of states (20 atoms, 108 k-points, 864-point k-mesh for the density of states): 46 s on 16 vCPUs (AMD EPYC).", "Together these used 37 vCPU-minutes."]}}